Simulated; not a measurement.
{"formula": "Ag4GeP10", "space_group": "R3m", "property": "plasma frequency and Fermi velocity", "method": {"name": "r²SCAN", "program": "The DFT code and BoltzTraP2 26.3.1", "known_error": "In our tests on 28 metals, its plasma frequencies missed the measured ones by 13% in the median and were mostly too high, most of all in the magnets Fe and FeSn, at 1.7 and 2.6 times the measured."}, "notes": ["BoltzTraP2 interpolated the bands from 580 irreducible k-points. The sums over the Fermi surface are at 300 K, without spin–orbit coupling. The plasma frequency is Drude's, unscreened. All electrons are taken to have one mean free path λ, which isn't calculated. Correlations that make electrons heavier are left out."], "structure": {"cell": {"a": 7.408, "c": 18.651}, "sites": [["Ag", "3a", 0, 0, 0], ["Ag", "9b", 0.1318, 0.8682, 0.4638], ["Ge", "3a", 0, 0, 0.5884], ["P", "3a", 0, 0, 0.1298], ["P", "9b", 0.1583, 0.8417, 0.3274], ["P", "9b", 0.1732, 0.8268, 0.8329], ["P", "9b", 0.1738, 0.8262, 0.9493]], "relaxed_in": "r²SCAN", "starting_structure": "a calculated one, made by putting other elements into a structure from the Materials Project or the Crystallography Open Database and relaxing it with the learned potential PET-OMat"}, "values": {"plasma_frequency_eV": 1.47, "rms_fermi_velocity_1e5_m_per_s": 5.22, "resistivity_times_mean_free_path_1e-16_ohm_m2": 126, "lowest_plasma_frequency_eV": 1.29, "highest_plasma_frequency_eV": 1.55, "resistivity_times_mean_free_path_along_best_axis_1e-16_ohm_m2": 111, "resistivity_times_mean_free_path_along_worst_axis_1e-16_ohm_m2": 174}, "ground_state": {"method": "r²SCAN", "program": "dft", "energy_above_hull_meV_per_atom": 32, "magnetic_order": "none"}, "notes_on_the_results": {"notes": ["The plasma frequency is 1.55 eV in the ab plane and 1.29 along c, with a root mean square of 1.47. On their own k-mesh, these sums have 0.059 states per eV and atom at the Fermi level.", "The resistivity times λ is 111 × 10⁻¹⁶ Ω m² in the ab plane and 174 along c, with a harmonic mean of 126."]}, "run_times": {"this_property": ["r²SCAN single point with band energies, 7 runs (15 atoms, 196 k-points): from 10 s (bands at 40 k-points) to 52 s (bands at 580 k-points) on 16 vCPUs (AMD EPYC), summing to 3.4 min.", "BoltzTraP2, band interpolation and Boltzmann transport, 4 runs (15 atoms, 4 bands): from 2 s (85 irreducible k-points) to 6 s (580 irreducible k-points) on 4 vCPUs, summing to 14 s.", "Together these used 56 vCPU-minutes."]}}